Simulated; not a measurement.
{"formula": "C19H15NO4", "space_group": "P-1", "property": "electric field gradients and quadrupole couplings", "method": {"name": "r²SCAN+rVV10", "program": "dft", "known_error": "In our tests on 74 crystals, 83 quadrupole couplings of various elements lay typically 10% from the measured ones, and within 25% four times in five, though small ones can be far off."}, "notes": ["The gradients are for atoms at rest. Vzz is the tensor's principal value of largest size. A coupling is the size of eQVzz/h, for the isotope's tabulated quadrupole moment Q (Stone, IAEA, INDC(NDS)-0833, 2021). A site's number counts its element's sites in the structure's order.", "Our tests had no ²H, and no ¹⁴N in a molecule. Where water or a CH₃, NH₃ or NH₄ group turns, a measured coupling is an average, and can be far smaller.", "The remaining notes are on the crystal's structure and ground state.", "In a crystal of molecules, the gap in r²SCAN+rVV10 was typically 35 to 45% narrower than by G₀W₀ in our tests."], "caution": "Some of these results are doubtful; see the notes after them.", "structure": {"cell": {"a": 6.584, "b": 7.966, "c": 13.502, "alpha": 90.63, "beta": 94.99, "gamma": 97.36}, "sites": [["C", "2i", 0.0099, 0.0729, 0.2927], ["C", "2i", 0.0829, 0.0744, 0.7741], ["C", "2i", 0.1263, 0.6111, 0.0946], ["C", "2i", 0.1917, 0.5263, 0.1779], ["C", "2i", 0.2154, 0.1611, 0.2692], ["C", "2i", 0.2444, 0.6725, 0.4847], ["C", "2i", 0.2522, 0.7899, 0.9452], ["C", "2i", 0.2727, 0.6892, 0.0367], ["C", "2i", 0.2969, 0.3146, 0.3369], ["C", "2i", 0.3158, 0.7624, 0.4046], ["C", "2i", 0.3395, 0.1812, 0.5117], ["C", "2i", 0.3533, 0.5614, 0.6572], ["C", "2i", 0.3848, 0.6553, 0.5657], ["C", "2i", 0.4031, 0.2225, 0.0099], ["C", "2i", 0.4017, 0.5146, 0.2041], ["C", "2i", 0.4109, 0.2733, 0.4324], ["C", "2i", 0.451, 0.4059, 0.8548], ["C", "2i", 0.4791, 0.1651, 0.5934], ["C", "2i", 0.4792, 0.6813, 0.0631], ["H", "2i", 0.0351, 0.3806, 0.9243], ["H", "2i", 0.0067, 0.9068, 0.1635], ["H", "2i", 0.0998, 0.1896, 0.7305], ["H", "2i", 0.0769, 0.4722, 0.2252], ["H", "2i", 0.0847, 0.6186, 0.4839], ["H", "2i", 0.1695, 0.3836, 0.3527], ["H", "2i", 0.1716, 0.7167, 0.8812], ["H", "2i", 0.1792, 0.9034, 0.9558], ["H", "2i", 0.1811, 0.1239, 0.511], ["H", "2i", 0.2382, 0.0537, 0.8022], ["H", "2i", 0.1988, 0.1974, 0.191], ["H", "2i", 0.2112, 0.775, 0.3394], ["H", "2i", 0.2897, 0.4106, 0.8351], ["H", "2i", 0.326, 0.0691, 0.2709], ["H", "2i", 0.4255, 0.0936, 0.656], ["O", "2i", 0.0795, 0.8803, 0.639], ["O", "2i", 0.1936, 0.4838, 0.6823], ["O", "2i", 0.2192, 0.1947, 0.0156], ["O", "2i", 0.462, 0.8407, 0.9226], ["N", "2i", 0.4547, 0.4253, 0.2889]], "relaxed_in": "r²SCAN+rVV10", "starting_structure": "a measured one from the Crystallography Open Database"}, "values": {"sites": {"C1": {"Vzz_1e21_V_per_m2": 5.36, "asymmetry": 0.09}, "C2": {"Vzz_1e21_V_per_m2": 0.58, "asymmetry": 0.65}, "C3": {"Vzz_1e21_V_per_m2": 2.97, "asymmetry": 0.15}, "C4": {"Vzz_1e21_V_per_m2": 2.77, "asymmetry": 0.33}, "C5": {"Vzz_1e21_V_per_m2": 0.76, "asymmetry": 0.54}, "C6": {"Vzz_1e21_V_per_m2": 3.19, "asymmetry": 0.1}, "C7": {"Vzz_1e21_V_per_m2": 4.63, "asymmetry": 0.17}, "C8": {"Vzz_1e21_V_per_m2": 2.72, "asymmetry": 0.48}, "C9": {"Vzz_1e21_V_per_m2": 3.08, "asymmetry": 0.39}, "C10": {"Vzz_1e21_V_per_m2": 2.75, "asymmetry": 0.15}, "C11": {"Vzz_1e21_V_per_m2": 2.86, "asymmetry": 0.14}, "C12": {"Vzz_1e21_V_per_m2": 3.1, "asymmetry": 0.91}, "C13": {"Vzz_1e21_V_per_m2": 2.16, "asymmetry": 0.6}, "C14": {"Vzz_1e21_V_per_m2": -3.55, "asymmetry": 0.75}, "C15": {"Vzz_1e21_V_per_m2": -2.73, "asymmetry": 0.19}, "C16": {"Vzz_1e21_V_per_m2": 2.84, "asymmetry": 0.54}, "C17": {"Vzz_1e21_V_per_m2": 2.48, "asymmetry": 0.35}, "C18": {"Vzz_1e21_V_per_m2": 3.26, "asymmetry": 0.07}, "C19": {"Vzz_1e21_V_per_m2": 2.06, "asymmetry": 0.71}, "H1": {"Vzz_1e21_V_per_m2": 2.85, "asymmetry": 0.05, "isotope": "2H", "quadrupole_coupling_size_MHz": 0.197, "highest_NQR_line_MHz": 0.15}, "H2": {"Vzz_1e21_V_per_m2": 2.79, "asymmetry": 0.03, "isotope": "2H", "quadrupole_coupling_size_MHz": 0.193, "highest_NQR_line_MHz": 0.146}, "H3": {"Vzz_1e21_V_per_m2": 2.67, "asymmetry": 0.02, "isotope": "2H", "quadrupole_coupling_size_MHz": 0.185, "highest_NQR_line_MHz": 0.14}, "H4": {"Vzz_1e21_V_per_m2": 2.79, "asymmetry": 0.09, "isotope": "2H", "quadrupole_coupling_size_MHz": 0.193, "highest_NQR_line_MHz": 0.149}, "H5": {"Vzz_1e21_V_per_m2": 2.89, "asymmetry": 0.04, "isotope": "2H", "quadrupole_coupling_size_MHz": 0.2, "highest_NQR_line_MHz": 0.152}, "H6": {"Vzz_1e21_V_per_m2": 2.57, "asymmetry": 0.03, "isotope": "2H", "quadrupole_coupling_size_MHz": 0.178, "highest_NQR_line_MHz": 0.134}, "H7": {"Vzz_1e21_V_per_m2": 2.68, "asymmetry": 0.06, "isotope": "2H", "quadrupole_coupling_size_MHz": 0.185, "highest_NQR_line_MHz": 0.142}, "H8": {"Vzz_1e21_V_per_m2": 2.63, "asymmetry": 0.07, "isotope": "2H", "quadrupole_coupling_size_MHz": 0.182, "highest_NQR_line_MHz": 0.139}, "H9": {"Vzz_1e21_V_per_m2": 2.86, "asymmetry": 0.05, "isotope": "2H", "quadrupole_coupling_size_MHz": 0.198, "highest_NQR_line_MHz": 0.151}, "H10": {"Vzz_1e21_V_per_m2": 2.79, "asymmetry": 0.02, "isotope": "2H", "quadrupole_coupling_size_MHz": 0.193, "highest_NQR_line_MHz": 0.146}, "H11": {"Vzz_1e21_V_per_m2": 2.57, "asymmetry": 0.06, "isotope": "2H", "quadrupole_coupling_size_MHz": 0.178, "highest_NQR_line_MHz": 0.136}, "H12": {"Vzz_1e21_V_per_m2": 2.92, "asymmetry": 0.06, "isotope": "2H", "quadrupole_coupling_size_MHz": 0.202, "highest_NQR_line_MHz": 0.154}, "H13": {"Vzz_1e21_V_per_m2": 2.91, "asymmetry": 0.05, "isotope": "2H", "quadrupole_coupling_size_MHz": 0.201, "highest_NQR_line_MHz": 0.153}, "H14": {"Vzz_1e21_V_per_m2": 2.72, "asymmetry": 0.06, "isotope": "2H", "quadrupole_coupling_size_MHz": 0.188, "highest_NQR_line_MHz": 0.144}, "H15": {"Vzz_1e21_V_per_m2": 2.9, "asymmetry": 0.05, "isotope": "2H", "quadrupole_coupling_size_MHz": 0.201, "highest_NQR_line_MHz": 0.153}, "O1": {"Vzz_1e21_V_per_m2": -18.1, "asymmetry": 0.36, "isotope": "17O", "quadrupole_coupling_size_MHz": 11.2, "highest_NQR_line_MHz": 3.27}, "O2": {"Vzz_1e21_V_per_m2": -14.6, "asymmetry": 0.25, "isotope": "17O", "quadrupole_coupling_size_MHz": 9.05, "highest_NQR_line_MHz": 2.68}, "O3": {"Vzz_1e21_V_per_m2": -13.9, "asymmetry": 0.13, "isotope": "17O", "quadrupole_coupling_size_MHz": 8.62, "highest_NQR_line_MHz": 2.58}, "O4": {"Vzz_1e21_V_per_m2": 15.1, "asymmetry": 0.52, "isotope": "17O", "quadrupole_coupling_size_MHz": 9.36, "highest_NQR_line_MHz": 2.68}, "N": {"Vzz_1e21_V_per_m2": -8.15, "asymmetry": 0.14, "Vzz_axis": "at 89° to its shortest bond (to C)", "isotope": "14N", "quadrupole_coupling_size_MHz": 4.03, "highest_NQR_line_MHz": 3.17}}}, "ground_state": {"method": "r²SCAN+rVV10", "program": "dft", "energy_above_hull_meV_per_atom": 194, "magnetic_order": "none"}, "notes_on_the_results": {"notes": ["By Löwdin's projections, N's p orbital along the axis of Vzz holds 1.57 electrons, and the two across it 1.18 each on average. These counts move charge from anions to cations, so they compare only between sites with like neighbours, and to about 0.03 electron. In our tests such counts followed large changes of a gradient, but not always those of about 10%.", "Where the asymmetry is near 1, Vzz's sign and axis say little.", "The remaining notes are on the crystal's structure and ground state.", "Its volume ends 6% smaller than in the measured structure from which it began. The calculation leaves out thermal and zero-point expansion."]}, "run_times": {"this_property": ["r²SCAN+rVV10 single point with electric field gradients (78 atoms, 60 k-points): 28 s on 16 vCPUs (AMD EPYC).", "r²SCAN+rVV10 single point (78 atoms, 60 k-points): 60 s on 16 vCPUs (Intel Xeon).", "Together these used 23 vCPU-minutes."]}}